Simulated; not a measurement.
{"formula": "Sc2NpPuO8", "space_group": "Cmmm", "property": "effective masses", "method": {"name": "r²SCAN without spin–orbit coupling or phonons, as the bare bands' conductivity masses, averaged over each edge's carriers at 300 K", "program": "The DFT code and BoltzTraP2 26.3.1"}, "notes": ["A carrier's mass is the harmonic mean over directions.", "The distance to the next band is the least at one k-point, among the states within 0.1 eV of the edge.", "A density-of-states mass is that of one band with both spins which would hold as many carriers.", "The moments are held in their order, which a real crystal may have lost at 300 K. Another order, even of nearly the same energy, can halve or double a heavy mass.", "Values are capped at 50 mₑ. A heavier mass is only rough, and the interpolation's noise can make it far too light.", "In reality an actinide's 5f bands are much changed by spin–orbit coupling and by correlation, which are left out, so the figures for any edge that is made of them are only a rough guide.", "Coordinates of k are in the reciprocal axes of the conventional cell.", "The remaining notes are on the crystal's structure and ground state.", "A partly filled 5f shell has several states in r²SCAN, and a calculation can end in one that is up to 0.1 eV per atom above the lowest, with another gap and another ranking of the magnetic orders.", "The ground state's moments on neptunium and plutonium are the spins alone, without the orbital moments that spin–orbit coupling brings. The real moments on neptunium and plutonium, and their order, may be quite different, or they may vanish.", "r²SCAN puts the filled 5f levels of neptunium and plutonium too high and the empty ones too low, so the real gap may be much wider than r²SCAN's, as it was by 1.5 to 2 eV in our tests of three dioxides.", "r²SCAN can choose the wrong magnetic order, or give one to a crystal that really has none."], "caution": "Some of these results are doubtful; see the notes after them.", "values": {"electron_mass_mₑ": 9.8, "electron_masses_by_direction_mₑ": {"along c": 4.7, "along a": 14, "along b": 48}, "electron_density_of_states_mass_mₑ": 7.9, "effective_density_of_conduction_states_at_300_K_per_cm3": 5.5e+20, "conduction_bottom_at": "zone-boundary point k = (0, 0, 0.5)", "distance_to_the_next_conduction_band_of_its_spin_eV": 0.08, "distance_to_the_conduction_bottom_of_the_other_spin_eV": 0.33, "hole_mass_mₑ": 5.2, "hole_masses_by_direction_mₑ": {"along a": 1.8, "along b": 38, "along c": "over 50"}, "hole_density_of_states_mass_mₑ": 7.0, "effective_density_of_valence_states_at_300_K_per_cm3": 4.6e+20, "valence_top_at": "zone-boundary point k = (0, 0, 0.5)", "distance_to_the_next_valence_band_of_its_spin_eV": 0.24, "distance_to_the_valence_top_of_the_other_spin_eV": 1.28}, "structure": {"cell": {"a": 6.804, "b": 6.869, "c": 6.835}, "sites": [["Sc", "4k", 0, 0, 0.2554], ["Np", "2b", 0.5, 0, 0], ["Pu", "2c", 0.5, 0, 0.5], ["O", "4g", 0.2009, 0, 0], ["O", "4h", 0.1864, 0, 0.5], ["O", "8n", 0, 0.3052, 0.2349]], "relaxed_in": "r²SCAN", "starting_structure": "a calculated one from the Alexandria database"}, "ground_state": {"method": "r²SCAN", "program": "dft", "energy_above_hull_meV_per_atom": 68, "magnetic_order": "ferromagnetic", "kind_of_order_is_decided_in_this_method": false}, "notes_on_the_results": {"notes": ["Holes, whose edge lies at the zone-boundary point k = (0, 0, 0.5): 1.81 mₑ along a, 38.2 along b and 410 along c, with a harmonic mean of 5.16. Their density-of-states mass, that of one band with both spins which would hold as many carriers as all their valleys do, is 6.99 mₑ. At the edge's own wavevector, the next band of its spin lies 0.33 eV lower. Among the states within 0.1 eV of the edge, that vertical distance falls to about 0.24 eV. The other spin's edge lies about 1.28 eV lower.", "HSE06 puts the valence top at zone-boundary point k = (0.5, 0.5, 0), so the holes' masses may differ from these.", "The gap of these bands, 0.97 eV, is well under HSE06's, 2.70, so their edges may be other states than the real ones, or have other shapes.", "The remaining notes are on the crystal's structure and ground state.", "The magnetic order is undecided, since the lowest states are too close to rank with confidence."], "on_the_method": {"known_error": "We have no test on magnets or on bands as narrow as its electrons' and holes', whose masses depend strongly on the functional, and whose real carriers often hop as small polarons."}}, "run_times": {"this_property": ["r²SCAN single point with band energies, 7 runs (12 atoms, 72 k-points, spin-polarised): from 12 s (bands at 75 k-points) to 53 s (bands at 320 k-points) on 16 vCPUs, summing to 3.8 min.", "BoltzTraP2, band interpolation and Boltzmann transport (12 atoms, 12 bands, 381 irreducible k-points): 9 s on 4 vCPUs (Intel Xeon).", "Together these used 61 vCPU-minutes."]}}